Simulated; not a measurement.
{"formula": "Tl3VS4", "space_group": "I-43m", "property": "an insulator's gap by self-consistent GW, with excitons in the screening", "method": {"name": "QSGW with the vertex, starting from the crystal as relaxed in r²SCAN+rVV10", "program": "VASP 6.6.1; our DFT code", "as_run": ["QSGW with the vertex, by VASP on top of our DFT code's G₀W₀, on the structure that r²SCAN+rVV10 relaxed in our DFT code, without spin–orbit coupling or phonons. Starting from HSE06, the levels and orbitals are iterated in both G and the screening, first plainly and then with the attraction between electrons and holes in the screening."], "by_quantity": ["band gap, least direct gap: QSGW with the vertex"], "in_general": "Quasiparticle self-consistent GW, with a vertex that adds the attraction between electrons and holes to its screening, and so removes most of plain QSGW's excess. A like method missed measured gaps by 0.3 eV on average over 101 crystals (Großmann and colleagues, 2025). Spin–orbit coupling and phonons, which both narrow gaps, are left out. Our DFT code calculates the first step and VASP the further cycles. Our own scripts extrapolate the first step in plane waves and k-points, add the cycles' change, corrected for their coarse mesh, and interpolate onto denser bands."}, "notes": ["QSGW with the vertex, by VASP on top of our DFT code's G₀W₀, on the structure that r²SCAN+rVV10 relaxed in our DFT code, without spin–orbit coupling or phonons. Starting from HSE06, the levels and orbitals are iterated in both G and the screening, first plainly and then with the attraction between electrons and holes in the screening.", "The attraction between electrons and holes makes the electrons screen more strongly, and that is what narrows the gap."], "structure": {"cell": {"a": 7.503}, "sites": [["Tl", "6b", 0, 0.5, 0.5], ["V", "2a", 0, 0, 0], ["S", "8c", 0.1657, 0.1657, 0.1657]], "relaxed_in": "r²SCAN+rVV10", "starting_structure": "a measured one from the Crystallography Open Database"}, "values": {"band_gap_by_QSGW_with_the_vertex_in_eV": 2.61, "least_direct_gap_by_QSGW_with_the_vertex_in_eV": 2.61}, "notes_on_the_results": {"notes": ["Band gap by QSGW with the vertex: 2.61 eV, direct, at N. Other k-points, in another valley or along a flat band, lie so near an edge in energy that whether the gap is direct is too close to tell. Taken at face value, the valence band is 0.03 eV lower at a point near k = (0.86, 0, 0) than at N. Here k is in the reciprocal axes of the conventional cell.", "Between the two edge states HSE06 gives a gap of 2.73 eV, one step of GW from it gives 2.98, QSGW gives 2.81 and QSGW with the vertex gives 2.61.", "Spin–orbit coupling narrows r²SCAN's gap by 0.02 eV, which isn't included."], "on_the_method": {"caveats": ["The vertex's step is from 8 k-points, with 34 filled bands and 36 empty ones. The numerical error is about ±0.27 eV, its largest part from the wide broadening with which the cycles were run."], "uncertainty_of_the_calculation": {"band gap": "0.27 eV"}}}, "run_times": {"this_calculation": ["Our DFT code, G₀W₀@HSE06 quasiparticle energies with their ground state, 2 runs (8 atoms, 518 bands, 100 eV screening cutoff): 44 s (16 k-points) and 71 s (32 k-points) on 4 vCPUs (AMD EPYC).", "Our DFT code, G₀W₀@r²SCAN quasiparticle energies with their ground state, 4 runs (8 atoms, 2 k-points): from 6 s (518 bands, 100 eV screening cutoff) to 40 s (2,060 bands, 260 eV screening cutoff) on 4 vCPUs (AMD EPYC), summing to 74 s.", "Our DFT code, r²SCAN+rVV10 single point with band energies (8 atoms, 4×4×4 k-mesh, bands at 3 k-points): 4 s on 4 vCPUs (AMD EPYC).", "Our DFT code, r²SCAN single point, 2 runs (8 atoms): 3 s (4×4×4 k-mesh) and 6 s (6×6×6 k-mesh) on 4 vCPUs (AMD EPYC).", "Our DFT code, r²SCAN single point with band energies, 2 runs (8 atoms, 4×4×4 k-mesh): 5 s (bands at 16 k-points) and 6 s (bands at 32 k-points) on 4 vCPUs (AMD EPYC).", "Our DFT code, r²SCAN+SOC single point with band energies (8 atoms, 4×4×4 k-mesh, with a search for the band edges over many further k-points): 6 s on 16 vCPUs (AMD EPYC)."]}}